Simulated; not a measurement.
{"formula": "Hf7ZrO16", "space_group": "P-1", "property": "point defect", "of": {"defect": "interstitial Zr"}, "method": {"name": "HSE06 supercell at one k-point, with the atoms held where r²SCAN left them after a search in PBEsol, and corrected for its size", "program": "VASP 6.6.1, with our DFT code for the band gap and the permittivities, and pydefect 0.10.1 for the correction", "known_error": "This sort of defect wasn't checked systematically, but donors' levels deeper than 0.1 eV were 0.3 eV from measured ones on average, and anion vacancies' 0.5 eV."}, "notes": ["Charges from +4 to 0 were calculated, in a supercell of 96 atoms whose images lie 10.2 Å apart. There, at one mean-value k-point, away from Γ, VASP relaxed eleven defect structures with PBEsol, and then, with r²SCAN, the best at each charge that the defect held. A relaxation stops, often at its first step in the second functional, once it is predicted to gain under 4 meV more in the first or 8 meV in the second, and that gain is counted. One that runs out of steps may have up to 50 meV left. The size correction (after Kumagai and Oba) uses a static permittivity of 15 to 20 by axis.", "Each charge's spin was chosen at a k-point that splits degenerate levels, and in PBEsol unless another came close there, so a higher one may be the true one. Only its likeliest places were calculated, so a lower one may have been missed. Only the nearest neighbours are listed, so longer bonds may be left out.", "The remaining notes are on the crystal's structure and ground state.", "The gap in r²SCAN is typically 20 to 30% too narrow, by our tests."], "caution": "Some of these results are doubtful; see the notes after them.", "structure": {"cell": {"a": 8.501, "b": 8.502, "c": 9.49, "alpha": 110.88, "beta": 108.04, "gamma": 104.81}, "sites": [["Hf", "2i", 0.1248, 0.1172, 0.284], ["Hf", "2i", 0.1249, 0.6171, 0.784], ["Hf", "2i", 0.1667, 0.4087, 0.0337], ["Hf", "2i", 0.166, 0.9085, 0.5341], ["Hf", "2i", 0.3331, 0.091, 0.9659], ["Hf", "2i", 0.3327, 0.59, 0.4655], ["Hf", "2i", 0.375, 0.3833, 0.7161], ["Zr", "2i", 0.3758, 0.8832, 0.2169], ["O", "2i", 0.0886, 0.1317, 0.887], ["O", "2i", 0.0887, 0.6315, 0.387], ["O", "2i", 0.1094, 0.6458, 0.0139], ["O", "2i", 0.1103, 0.1475, 0.5154], ["O", "2i", 0.1317, 0.345, 0.2349], ["O", "2i", 0.1318, 0.8452, 0.7348], ["O", "2i", 0.2442, 0.9525, 0.3635], ["O", "2i", 0.2447, 0.4518, 0.8629], ["O", "2i", 0.2551, 0.0494, 0.1371], ["O", "2i", 0.2552, 0.5479, 0.637], ["O", "2i", 0.3667, 0.1546, 0.7648], ["O", "2i", 0.3678, 0.6529, 0.2649], ["O", "2i", 0.3896, 0.3528, 0.4847], ["O", "2i", 0.3895, 0.8528, 0.9837], ["O", "2i", 0.4098, 0.8668, 0.612], ["O", "2i", 0.4113, 0.368, 0.1122]], "relaxed_in": "r²SCAN", "starting_structure": "an ordered model of a disordered alloy, made by putting other elements into a structure from the Materials Project or the Crystallography Open Database and relaxing it with the learned potential PET-OMat"}, "values": {"host_band_gap_eV": 5.58, "stable_charges": [4, 3, 2, 1, 0], "further_charges_may_be_stable": true, "transition_levels": [{"charges": "+4/+3", "above_valence_band_eV": 3.0, "below_conduction_band_eV": 2.59}, {"charges": "+3/+2", "above_valence_band_eV": 3.67, "below_conduction_band_eV": 1.91}, {"charges": "+2/+1", "above_valence_band_eV": 4.17, "below_conduction_band_eV": 1.42}, {"charges": "+1/0", "above_valence_band_eV": 4.57, "below_conduction_band_eV": 1.02}]}, "ground_state": {"method": "r²SCAN", "program": "our DFT code", "energy_above_hull_meV_per_atom": 0, "magnetic_order": "none"}, "notes_on_the_results": {"notes": ["VASP then ran HSE06 on five of the defect's structures and on the perfect cell, with the atoms held. Those are the states that were stable in r²SCAN or might become so, with any other spin that lay lowest in PBEsol but that neither of the two could hold, and the hybrid hasn't tested any other charge. The valence-band top is the perfect cell's highest level, moved by r²SCAN's step from its k-point to the true top, and the gap of 5.6 eV is HSE06's by our DFT code. These values leave out spin–orbit coupling, which hardly changes the ground state's gap.", "As the Fermi level rises through the gap, the defect's charge goes from +4 to +3, then +2, then +1, then 0. (+4/+3) lies 3.00 eV above the valence-band top and 2.59 eV below the conduction-band bottom. (+3/+2) lies 3.67 eV above the valence-band top and 1.91 eV below the conduction-band bottom. (+2/+1) lies 4.17 eV above the valence-band top and 1.42 eV below the conduction-band bottom. (+1/0) lies 4.57 eV above the valence-band top and 1.02 eV below the conduction-band bottom. No negative state was found to be stable in the gap.", "Counting from the valence-band top, the study from r²SCAN's energies, in the same gap, has (+4/+3) at 2.94 eV; (+3/+2) at 3.60 eV; (+2/+1) at 4.06 eV; (+1/0) at 4.38 eV.", "At a charge of +4, it has 6 O at 1.99 to 2.30 Å. At a charge of +3, with one unpaired electron and 82% of the atoms' spin on one Zr and one Hf, it has 7 O at 2.05 to 2.45 Å. At a charge of +2, it has 7 O at 2.13 to 2.47 Å and 1 Hf at 2.54 Å. At a charge of +1, with one unpaired electron and 70% of the atoms' spin on one Zr and one Hf, it has 7 O at 2.14 to 2.47 Å and 1 Hf at 2.56 Å. At a charge of 0, it has 6 O at 2.14 to 2.52 Å and 2 Hf at 2.57 Å.", "Where Zr has a partly filled d or f shell, its levels are less sure, since its structures and spins come from semilocal functionals, and a hybrid too can misplace such a shell. No run was made at a negative charge, since the search stops where PBEsol shows no level of the defect's own for more electrons, so such a state isn't ruled out.", "HSE06 often makes so wide a gap too narrow, by a few tenths of an eV or, in the widest, by over 2 eV, so levels may lie further from one edge or both than is given, and one just inside the true gap may be missed."]}, "run_times": {"this_property": ["Our DFT code, r²SCAN single point (48 atoms, 3×3×3 k-mesh): 46 s on 4 vCPUs (Intel Xeon 6975P-C).", "Our DFT code, HSE06 single point with band energies (48 atoms, 12 k-points, bands at 3 k-points): 4.9 min on 32 vCPUs (AMD EPYC).", "Our DFT code, r²SCAN single point with band energies (48 atoms, 36 k-points, bands at 4 k-points): 65 s on 4 vCPUs (Intel Xeon 6975P-C).", "Our DFT code, r²SCAN DFPT Γ-point phonons, permittivity and Born charges with their ground state (48 atoms, 3×3×3 k-mesh, further k-points of its own for the field's response): 13 s on one H100 GPU.", "pydefect, finite-size charge corrections, 17 runs: 2 to 3 s each on 4 vCPUs, summing to 39 s.", "Its runs, timed or not, include those on the perfect crystal, and the semilocal search for the defect's structures."]}}